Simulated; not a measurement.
{"step": "N• + H₂ → N–H + H", "site": "a dangling bond on N, backed by two Si", "place": "3.3 Å into the amorphous Si₃N₄ from interface 2, the N face, (000-1), of Al₀.₂₅Ga₀.₇₅N under Si₃N₄", "stack": "Si₃N₄ on the polar faces of Al₀.₂₅Ga₀.₇₅N", "series": ["the step X• + H₂ → X–H + H (X is the site's own atom), at the dangling bonds in a stack of Si₃N₄ on the polar faces of Al₀.₂₅Ga₀.₇₅N", "X• + H₂ → X–H + H (X is the site's own atom), at the dangling bond that H172 leaves in a stack of Si₃N₄ on the polar faces of Al₀.₂₅Ga₀.₇₅N, and in stacks of the same bonding, by the channel's share of Al"], "model": "The clean cell has 292 atoms and is 11.5 × 11.5 Å in the plane. It repeats 12 Å of Al₀.₂₅Ga₀.₇₅N and 11 Å of amorphous Si₃N₄, with no vacuum. In the plane the Al₀.₂₅Ga₀.₇₅N has r²SCAN's lattice constant of GaN (a = 3.184 Å). About a quarter of each plane's cations are Al, at random, but its band edges are an ordered alloy's. The film is one small network of about 3.0 g/cm³, which stands in for the glass. 10% of its atoms are H, which its band edges and permittivity leave out. Interface 1 has ten Ga–N and three Al–N bonds to the film. Interface 2 has seven N–Si bonds to the film, with three threefold N atoms left unbonded to it. Both faces' bonding was chosen by counting electrons, to fill every bond and to offset the crystal's polarisation. In r²SCAN the highest filled level, which lies mostly on N in the film, is 0.5 eV over the channel's valence edge. The cell has one twofold N atom, five fourfold N atoms and one fivefold Si atom. The cell has the bonds of a model of Si₃N₄ on the polar faces of GaN. That is one of 48 networks that were annealed by switching bonds under a model of springs, with 21 H atoms on chosen sorts of site. The learned potential PET-MAD relaxed the lowest, and r²SCAN chose among eight for a low energy, a clean gap, a small field in the channel and a usual density. The cell was aged until 47 anneals and pushes with PET-MAD proposed nothing that r²SCAN put 0.01 eV lower. r²SCAN then relaxed its atoms and its period. A real interface has many local structures, and this is only one.", "method": "Plane-wave PAW DFT in our DFT code, with waves that fade out about a cutoff of 510 eV and end at 561, the one k-point (¼, ¼, ¼) and 0.01 eV of Gaussian smearing. A model of springs sketched routes for this step, with its possible partners and the sides from which they meet. A learned potential followed those, and proposed 2 routes. The meta-GGA r²SCAN took a single point at each one's top, and relaxed the ends of each, with all atoms free in a fixed lattice. It ran a climbing-image nudged elastic band of five inner images on 2 of them, and the one with about the lowest top is given, with a preference for the named bonds and for low ends. The screened hybrid HSE06 then relaxed that route's ends and band again. The values in the double range-separated hybrid HISS and the long-range corrected hybrid LC-ωPBE are single points on HSE06's structures. The values in r²SCAN+rVV10 and the GGA RPBE are single points on r²SCAN's structures. The periodic images of each stage's fitted dipole are removed by this study's own model of layered dielectrics. Every functional's start, top and end were solved with a search for lower electronic states. This is one step at one site of one model, and another mechanism can be lower. The energies have no vibrations, tunnelling or temperature.", "known_errors": "Against 10 measured activation energies of H₂'s reaction with dangling bonds and of the H's loss, with zero-point terms, HSE06 was 0.35 eV off on average (16% of their size). That missed our marks, but beat predicting no change between like cases. The others' mean misses were: HISS 0.36 eV (17%), r²SCAN 0.39 eV (18%). At the Si and Ge of a channel, its barriers counted from H₂ in the gas were on average 0.33 eV too low (21%), and its energies to free an H atom 0.48 eV too high (18%). Some of the measured barriers count from H₂ dissolved in the oxide, which could move that first error by 0.1 eV (6%) either way. Those are all in Si, SiGe, SiC or SiO₂, and no other material's, passivant's or step's energy was checked. In 162 cases drawn at random, a wider search from another seed found a top over 0.1 eV lower in r²SCAN for 11, by up to 1.05 eV (65% of its barrier). In 124 cases, VASP's r²SCAN barrier on the same structures differed by 0.01 eV on average (0.9%). A site alone was relaxed once from the clean stack's structure, with no search for lower forms. ", "notes": ["In HSE06 and r²SCAN the H that is given off ends bonded to Si221, and not as a free atom.", "In HSE06 the program warned that an end may lie above its minimum, which would make the barrier from it too low.", "In HSE06 the path from the start has to climb at least 1.45 eV out of a well past the top, which is more than its barrier. So no rate is given that way.", "In HSE06 the path passes a well of at least 1.45 eV, so it is more than one step, and only one of its tops was climbed.", "In HSE06 the path dips at least 0.34 eV under its end on that side of the top, so the barrier from that dip is higher.", "In r²SCAN the path from the start has to climb at least 0.61 eV out of a well past the top, which is more than its barrier. So no rate is given that way.", "In r²SCAN the path passes a well of at least 0.61 eV, so it is more than one step, and only one of its tops was climbed.", "In r²SCAN another route's start, with the reactants placed otherwise, lies 0.26 eV under this one's, so the barrier from there is that much higher."], "conventions": "The reaction energy is the end's less the start's. Each is this route's own local minimum, with the reactants or the products side by side, and their lowest form can lie well under it. Atoms keep their numbers in the clean stack, but for added ones and the site's own H, which follow those, and z runs across the layers. Each near atom is given in one periodic image, so a bond may cross the cell's edge. An IAO charge is an atom's charge in our DFT code's intrinsic atomic orbitals.", "bonds_in_HSE06": {"broken": ["N9–Si221", "H293–H294"], "formed": ["N171–H293", "Si221–H294"]}, "barrier_eV": {"HSE06": 0.41, "HISS": 0.59, "LC-ωPBE": 0.6, "r²SCAN": 0.39, "r²SCAN+rVV10": 0.39, "RPBE": 0.31}, "reverse_barrier_eV": {"HSE06": 1.93, "HISS": 2.4, "LC-ωPBE": 2.36, "r²SCAN": 1.73, "r²SCAN+rVV10": 1.69, "RPBE": 1.28}, "reaction_energy_eV": {"HSE06": -1.52, "HISS": -1.81, "LC-ωPBE": -1.76, "r²SCAN": -1.34, "r²SCAN+rVV10": -1.3, "RPBE": -0.97}, "eV over the neutral dangling bond alone and H₂ in the gas": {"start": {"HSE06": 0.59, "HISS": 0.49, "LC-ωPBE": 0.55, "r²SCAN": 0.57, "r²SCAN+rVV10": 0.47, "RPBE": 1.06}, "top": {"HSE06": 1.01, "HISS": 1.09, "LC-ωPBE": 1.15, "r²SCAN": 0.97, "r²SCAN+rVV10": 0.85, "RPBE": 1.37}, "end": {"HSE06": -0.92, "HISS": -1.31, "LC-ωPBE": -1.21, "r²SCAN": -0.77, "r²SCAN+rVV10": -0.84, "RPBE": 0.09}}, "eV over the neutral passivated site alone and a free H atom": {"start": {"HSE06": 0.48, "HISS": 0.48, "LC-ωPBE": 0.6, "r²SCAN": 0.17, "r²SCAN+rVV10": 0.1, "RPBE": 0.44}, "top": {"HSE06": 0.89, "HISS": 1.07, "LC-ωPBE": 1.2, "r²SCAN": 0.56, "r²SCAN+rVV10": 0.48, "RPBE": 0.76}, "end": {"HSE06": -1.04, "HISS": -1.33, "LC-ωPBE": -1.17, "r²SCAN": -1.17, "r²SCAN+rVV10": -1.2, "RPBE": -0.52}}, "reaction_energy_between_the_separated_parts_eV": {"HSE06": 0.12, "HISS": 0.02, "LC-ωPBE": -0.04, "r²SCAN": 0.41, "r²SCAN+rVV10": 0.37, "RPBE": 0.61}, "agreement_of_the_functionals": {"spread_of_the_barrier": "0.29 eV, or 71% of HSE06's barrier", "all_give_the_reaction_energy_one_sign": true}, "paths": {"HSE06": {"distance_along_it_angstrom": [0.0, 0.85, 2.38, 3.45, 5.08, 6.05, 7.42], "uncorrected_energy_eV": [0.0, 0.41, -1.86, -0.41, -1.0, -1.13, -1.52], "lengths_angstrom": {"N9–Si221": [1.91, 1.91, 2.05, 1.9, 1.86, 1.92, 2.95], "N171–H293": [2.33, 1.49, 1.03, 1.03, 1.02, 1.02, 1.02], "Si221–H294": [2.93, 3.11, 3.39, 2.71, 1.49, 1.49, 1.5], "H293–H294": [0.75, 0.9, 2.82, 2.14, 1.83, 2.07, 2.7]}}, "r²SCAN": {"distance_along_it_angstrom": [0.0, 0.83, 1.96, 2.66, 4.25, 4.95, 6.12], "uncorrected_energy_eV": [0.0, 0.39, -0.9, -0.29, -0.9, -1.04, -1.34], "lengths_angstrom": {"N9–Si221": [1.92, 1.92, 1.91, 1.91, 1.9, 1.88, 2.94], "N171–H293": [2.33, 1.43, 1.02, 1.03, 1.02, 1.02, 1.02], "Si221–H294": [2.92, 3.06, 3.17, 2.72, 1.5, 1.49, 1.5], "H293–H294": [0.75, 0.91, 2.36, 2.1, 1.82, 1.98, 2.66]}}}, "hydrogen's_vibrations_in_r²SCAN": {"moving_atoms_with_all_others_held": ["H293", "H294"], "harmonic_modes_per_cm": {"start": [346, 386, 616, 653, 858, 4180], "top": ["868i", 477, 545, 1120, 1260, 1754], "end": [670, 821, 848, 1297, 2061, 3191], "H₂ in the gas": [4437]}, "zero_point_energy_to_add_eV": {"barrier": {"H": -0.117, "D": -0.083}, "top_over_H₂_in_the_gas": {"H": 0.04, "D": 0.03}, "reverse_barrier": {"H": -0.231, "D": -0.164}, "reaction_energy": {"H": 0.115, "D": 0.081}}}, "rates": {"about": "Estimates as (kT/h) exp(−barrier/kT), with any zero-point term above, and with no entropy or tunnelling. They are for atoms that already lie as at that end, so the supply of a reactant isn't in them. A barrier under 0.15 eV has none, nor has a path with no top between its ends, or an end that is held or that lies over a dip. The isotope ratio is from the harmonic partition functions of the modes above. An error of 0.1 eV is a factor of 18 at 125 °C, and of 6 at 400 °C.", "reverse at 125 °C": {"log10_per_second": {"r²SCAN": -6.1, "r²SCAN+rVV10": -5.5, "RPBE": -0.4}, "spread_in_decades": 5.7, "rate_over_that_with_D_for_every_moving_H": 6.6}, "reverse at 400 °C": {"log10_per_second": {"r²SCAN": 1.9, "r²SCAN+rVV10": 2.2, "RPBE": 5.3}, "spread_in_decades": 3.4, "rate_over_that_with_D_for_every_moving_H": 3.0}}, "electrons_in_HSE06": {"gap of Al₀.₂₅Ga₀.₇₅N, eV": 3.72, "start": {"iao_charges": {"H293": -0.01, "H294": 0.0, "N171": -0.85}, "hirshfeld_spins": {"N171": 0.62, "N265": 0.15}, "localised orbitals over the valence edge of Al₀.₂₅Ga₀.₇₅N": [{"eV": 2.54, "spin": "down", "filling": 0.0, "largest_shares": {"N171": 0.56, "N265": 0.14}}]}, "top": {"iao_charges": {"H293": 0.07, "H294": -0.01, "N171": -0.97}, "hirshfeld_spins": {"N171": 0.36, "N173": 0.21, "H294": 0.14, "H293": 0.07}, "localised orbitals over the valence edge of Al₀.₂₅Ga₀.₇₅N": [{"eV": 2.7, "spin": "down", "filling": 0.0, "largest_shares": {"N171": 0.3, "N173": 0.18, "H294": 0.15, "H293": 0.09}}]}, "end": {"iao_charges": {"H293": 0.3, "H294": -0.15, "N171": -1.03}, "hirshfeld_spins": {"N9": 0.68}, "localised orbitals over the valence edge of Al₀.₂₅Ga₀.₇₅N": [{"eV": 2.37, "spin": "down", "filling": 0.0, "largest_shares": {"N9": 0.6}}]}}, "ends_in_HSE06": {"start": [{"atom": "H293", "bonds_angstrom": {"H294": 0.754}}, {"atom": "H294", "bonds_angstrom": {"H293": 0.754}}, {"atom": "N171", "bonds_angstrom": {"Si216": 1.714, "Si207": 1.724}, "bond_angles_degrees": [164.3]}], "end": [{"atom": "H293", "bonds_angstrom": {"N171": 1.021}}, {"atom": "H294", "bonds_angstrom": {"Si221": 1.495}}, {"atom": "N171", "bonds_angstrom": {"H293": 1.021, "Si207": 1.752, "Si216": 1.754}, "bond_angles_degrees": [105.3, 105.4, 142.0]}]}, "near_atoms_in_HSE06_angstrom": {"start": {"H294": [0.11, 0.15, 0.21], "H293": [0.74, 0.56, 0.16], "H162": [0.46, -0.19, 1.73], "N173": [-1.72, -0.97, 0.23], "N171": [1.73, 0.21, -1.93], "H176": [1.74, -1.45, -0.63], "Si207": [0.23, -0.36, -2.55], "N260": [0.04, -1.85, -1.78], "Si204": [-2.61, 0.41, -0.19], "Si230": [-1.17, -2.3, -0.64], "N15": [0.44, -0.21, 2.75], "N183": [-1.9, 2.05, 0.07], "N282": [-0.88, 1.01, -2.62], "N251": [0.72, 2.71, -0.98], "Si221": [-0.46, 3.02, 0.41], "N175": [2.32, -2.29, -0.55], "Si226": [0.1, 2.48, -2.68], "N9": [-0.38, 2.78, 2.31], "Si216": [3.39, 0.43, -1.58], "Si187": [2.32, 3.39, -1.05], "N292": [3.35, 2.14, -1.58], "N1": [2.54, 2.0, 2.8], "N255": [0.39, -0.75, -4.23], "N265": [3.8, -0.84, -2.78], "Al16": [1.31, 3.26, 3.19], "N244": [-0.17, 4.81, 0.42]}, "top, those over 0.1 Å from the start": {"H294": [0.0, 0.0, 0.0], "H293": [0.74, 0.25, -0.44], "N173": [-1.62, -0.88, 0.19], "N171": [1.63, 0.16, -1.63]}, "end, those over 0.1 Å from the start": {"H294": [0.43, 2.37, 1.11], "H293": [1.27, 1.1, -1.12], "H162": [0.28, -0.15, 1.7], "N173": [-1.62, -0.9, 0.22], "N171": [1.62, 0.25, -1.56], "N183": [-1.87, 2.11, -0.05], "N282": [-0.84, 1.03, -2.72], "N251": [0.74, 2.85, -1.32], "Si221": [-0.36, 3.03, 0.03], "Si226": [0.07, 2.53, -2.92], "N9": [-0.5, 2.82, 2.97], "Si187": [2.36, 3.44, -1.18], "Al16": [1.3, 3.28, 3.31]}}, "other_routes_in_r²SCAN": ["Its top lies 0.01 eV over the given one's."], "run_times": ["r²SCAN relaxation in our DFT code (292 atoms): 58 s on 16 vCPUs (AMD EPYC).", "r²SCAN single point with a search for lower states in our DFT code, 5 runs (291 to 293 atoms): 137 to 240 s each on 16 vCPUs (AMD EPYC).", "sketches of the reaction's routes from a model of springs: 4 s on 2 vCPUs (AMD EPYC).", "searches for saddles and their ends with a learned potential, and not DFT (293 atoms): 100 s on one shared H100.", "r²SCAN single point in our DFT code, 2 runs (293 atoms): 78 to 109 s each on 16 vCPUs (AMD EPYC, Intel Xeon).", "r²SCAN relaxation of a reaction's end in our DFT code, 5 runs (291 to 293 atoms): 146 to 981 s each on 16 vCPUs (AMD EPYC, Intel Xeon).", "r²SCAN elastic band in our DFT code, 2 runs (293 atoms): 2,446 to 3,445 s each on 32 vCPUs (Intel Xeon).", "HSE06 relaxation in our DFT code (292 atoms): 342 s on 16 vCPUs (AMD EPYC).", "HSE06 single point with a search for lower states in our DFT code (292 atoms): 37 s on one H200.", "HSE06 relaxation of a reaction's end in our DFT code, 2 runs (291 to 293 atoms): 745 to 946 s each on 32 vCPUs (AMD EPYC 9755, Intel Xeon).", "HSE06 relaxation of a reaction's end in our DFT code (293 atoms): 25 s on one H100.", "HSE06 elastic band in our DFT code (293 atoms): 407 s on one H100.", "HSE06 single point with a search for lower states in our DFT code, 3 runs (293 atoms): 870 to 1,900 s each on 32 vCPUs (AMD EPYC, AMD EPYC 9755, Intel Xeon).", "HSE06 single point with a search for lower states in our DFT code (291 atoms): 47 s on one H100.", "HISS single point with a search for lower states in our DFT code, 2 runs (291 to 293 atoms): 61 to 67 s each on one H100.", "HISS single point with a search for lower states in our DFT code (292 atoms): 59 s on one H200.", "HISS single point with a search for lower states in our DFT code, 2 runs (293 atoms): 738 to 2,000 s each on 32 vCPUs (AMD EPYC, AMD EPYC 9755).", "RPBE single point with a search for lower states in our DFT code, 5 runs (291 to 293 atoms): 109 to 463 s each on 16 vCPUs (AMD EPYC, Intel Xeon).", "r²SCAN+rVV10 single point with a search for lower states in our DFT code, 5 runs (291 to 293 atoms): 200 to 504 s each on 16 vCPUs (AMD EPYC, Intel Xeon).", "LC-ωPBE single point with a search for lower states in our DFT code, 3 runs (291 to 293 atoms): 91 to 113 s each on one H100.", "LC-ωPBE single point with a search for lower states in our DFT code (292 atoms): 80 s on one H200.", "LC-ωPBE single point with a search for lower states in our DFT code (293 atoms): 1,936 s on 32 vCPUs (AMD EPYC).", "r²SCAN displacements of hydrogen in our DFT code, 3 runs (293 atoms): 560 to 797 s each on 16 vCPUs (AMD EPYC)."]}